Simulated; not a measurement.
{"formula": "NdBi2O4Cl", "space_group": "P4/mmm", "property": "refractive index and optical absorption", "method": {"name": "r²SCAN by independent particles, moved to HSE06's gap, without excitons, local fields, phonons or spin–orbit coupling", "program": "our DFT code"}, "notes": ["If p, d or f levels of Bi form a band edge, spin–orbit coupling mixes them, which can brighten a weak or forbidden transition, though not one that parity forbids, and can shrink the spread between polarisations. The 4f electrons of Nd are held in the core, so every transition from or to them is missing, and the real crystal can absorb light below these onsets.", "The onsets share the error of HSE06's gap. In our tests on six semiconductors with 4f electrons in the core, HSE06's gap was narrower than the measured one, mostly an edge of absorption, by 0.35 eV on average and by up to 0.6.", "The remaining notes are on the crystal's structure and ground state.", "Nd is calculated as trivalent, with its 4f electrons held in the core, so their moment and levels are left out. Its PAW file is pslibrary's, regenerated with an added f projector that was set by agreement with VASP.", "The gap in r²SCAN is typically 20 to 30% too narrow, by our tests.", "With spin–orbit coupling a gap in r²SCAN is usually too narrow, so it needn't be nearer the real one than the gap without.", "The ground state's values with spin–orbit coupling are our DFT code's without it, plus the changes that VASP finds in r²SCAN, since our DFT code can't add it with our PAW files that hold 4f electrons in the core."], "caution": "Some of these results are doubtful; see the notes after them.", "values": {"refractive_index_at_long_wavelengths": 2.23, "electronic_permittivity": 4.96, "refractive_index_at_589_nm": 2.32, "refractive_index_at_589_nm_by_polarisation": {"across c": 2.35, "along c": 2.25}, "birefringence_at_long_wavelengths": 0.106, "birefringence_at_589_nm": 0.105, "abbe_number": null, "onset_of_direct_absorption_at_1_per_μm_eV": 2.89, "onset_above_band_gap_eV": 0.63, "onset_of_direct_absorption_at_10_per_μm_eV": 4.29, "direct_absorption_at_589_nm_per_μm": 0, "efficiency_of_an_ideal_solar_cell_0.5_μm_thick_by_direct_absorption_percent": 5.0}, "structure": {"cell": {"a": 3.925, "c": 9.087}, "sites": [["Nd", "1a", 0, 0, 0], ["Bi", "2h", 0.5, 0.5, 0.281], ["O", "4i", 0, 0.5, 0.1621], ["Cl", "1b", 0, 0, 0.5]], "relaxed_in": "r²SCAN", "starting_structure": "a measured one from the Crystallography Open Database"}, "ground_state": {"method": "r²SCAN", "program": "our DFT code", "energy_above_hull_meV_per_atom": 0, "magnetic_order_without_4f_moments": "none"}, "notes_on_the_results": {"notes": ["Every transition is moved up by 0.66 eV, which makes the least direct gap 2.71 eV, as in HSE06. The band gap in HSE06 is 2.25 eV, and without phonons nothing is absorbed between the two.", "The transition across r²SCAN's least direct gap, at Γ, is weak: its Kane energy 2|p|²/m is 0.71 eV, as a mean over polarisations (0.00 across c and 2.1 along c). The first transition at that point whose mean Kane energy is 1 eV or more lies 1.09 eV higher.", "Some polarisation reaches 1 per μm at 2.74 eV, and at 3.02 eV all of them do, a spread of 0.29 eV. By axis, it is first reached at 3.02 eV across c and 2.74 eV along c.", "Up to 10 eV, the mean ε₂, smoothed, has a peak of 8.8 at 7.2 eV.", "The mean index rises by 0.0800 from 656 to 486 nm, for an Abbe number of 16.5, which doesn't count, since the crystal absorbs at or near those wavelengths.", "Sunlight (AM1.5G) offers 9.7 mA/cm² above the band gap of 2.25 eV, of which a film 500 nm thick on a mirror, with no reflection at its front, absorbs 2.8 by direct transitions. With only the radiative loss of a perfect absorber with that gap, a film's efficiency would be 5.0%. With so indirect a gap a real film also absorbs with a phonon's help, as silicon does, and could be far more efficient.", "Spin–orbit coupling, which is left out, narrows the least direct gap by an estimated 0.13 eV, and may move the onsets by as much.", "The remaining notes are on the crystal's structure and ground state.", "The ground state's band edges weren't searched for again with spin–orbit coupling, so its gap with that may be too wide."], "on_the_method": {"known_error": "We have no test with 4f electrons held in the core, and in our tests on 54 other crystals with direct gaps over 1.2 eV, it missed the refractive index measured below the gap by 3% on average."}}, "run_times": {"this_property": ["Our DFT code, HSE06 single point with band energies (8 atoms, 64 k-points, bands at 1 k-point): 19 s on 16 vCPUs (AMD EPYC).", "Our DFT code, r²SCAN single point with independent-particle optics, 2 runs (8 atoms, 147 k-points): 8 s (1 k-point for the optics, 18 empty bands) and 71 s (34 empty bands) on 4 vCPUs (AMD EPYC).", "Together these used 10 vCPU-minutes."]}}